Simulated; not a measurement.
{"formula": "Y2V4Fe3C3", "space_group": "C2/c", "property": "Bader charges", "method": {"name": "r²SCAN, with Bader's analysis of the density", "program": "our DFT code", "known_error": "In our tests on over 100 crystals, our DFT code's and VASP's mean charges of an element differed by 0.01 e in the median, and by about 0.3 e at most, in perchlorates, where our DFT code's match a calculation with all the electrons."}, "notes": ["Sites are numbered by element in the order of the structure's list, and are given only where an element's atoms differ by 0.05 e or more.", "A Bader charge is not an oxidation state: in a salt it's usually smaller, and in an alloy it also counts how the atoms share the space.", "Our own script averages the atoms' charges, and gives any maximum of the density on a bond between two like atoms of a non-metal or metalloid to those atoms.", "Electrons between the atoms, as in an electride, count as an atom's unless the density has a maximum there.", "The remaining notes are on the crystal's structure and ground state.", "r²SCAN puts the magnetic metals Cr, Fe and Co too low in energy beside many of their compounds, so one that has been made can seem unstable, most of all where that element is among its competing phases.", "r²SCAN can give a metal moments that are too large, or that the real one lacks, and can choose the wrong order."], "caution": "The crystal's structure or ground state is in some doubt; see the notes after the results.", "values": {"mean_charges_e": {"Y": 1.64, "V": 1.12, "Fe": -0.78, "C": -1.81}, "charges_of_unlike_sites_e": {"C1": -1.84, "C2": -1.79}, "mean_basin_volumes_Å3": {"Y": 13.7, "V": 10.3, "Fe": 17.9, "C": 12.2}}, "structure": {"cell": {"a": 9.124, "b": 5.281, "c": 13.541, "beta": 103.24}, "sites": [["Y", "8f", 0.039, 0.0812, 0.8758], ["V", "8f", 0.1097, 0.4063, 0.0787], ["V", "8f", 0.2287, 0.4214, 0.4213], ["Fe", "4e", 0, 0.4192, 0.25], ["Fe", "8f", 0.249, 0.1628, 0.25], ["C", "4c", 0.25, 0.25, 0], ["C", "8f", 0.0894, 0.2683, 0.4999]], "relaxed_in": "r²SCAN", "starting_structure": "a calculated one from the Open Quantum Materials Database"}, "ground_state": {"method": "r²SCAN", "program": "our DFT code", "energy_above_hull_meV_per_atom": 53, "magnetic_order": "ferrimagnetic", "kind_of_order_is_decided_in_this_method": false}, "notes_on_the_results": {"notes": ["The remaining notes are on the crystal's structure and ground state.", "The magnetic order is undecided, since the lowest states are too close to rank with confidence."]}, "run_times": {"this_property": ["Our DFT code, r²SCAN single point with Bader charges (24 atoms, 300 k-points, spin-polarised): 2.4 min on 16 vCPUs (Intel Xeon)."]}}